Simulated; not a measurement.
{"title": "The residual resistivity of Ta2Si (CuAl2 type) with vacancies on sites of Ta, 6.2 for each 100 of all its sites, which is 9% of its Ta sites", "composition, at.%": {"Ta": 64.5, "Si": 35.5}, "the perfect crystal": "Ta2Si (CuAl2 type), I4/mcm (140)", "series": ["The residual resistivity of Ta2Si (CuAl2 type) with vacancies on sites of Ta", "The residual resistivity of Ta2Si (CuAl2 type) with defects, about 6 for each 100 of all the crystal's sites", "The residual resistivity of silicides with vacancies on sites of the other element, about 6 for each 100 of all the crystal's sites"], "method": "The Kubo–Greenwood formula, summed by our own script on the levels and velocities of plane-wave PAW DFT in VASP 6.6.1, in r²SCAN, PBEsol and LDA, all on structures that PBEsol relaxed at 400 eV on 2×2×2 k-points. Each method has one self-consistent run on each cell, on 8 other inequivalent k-points, at 400 eV, with a Gaussian smearing of 0.1 eV and the PBE PAW datasets Si and Ta. The runs have no spin, and no moments were tried. A periodic cell conducts perfectly by itself, so each one's conductivity, as a mean over directions, was summed with an added scattering rate η of 0.1 to 0.5 eV (a Lorentzian's half width), and fitted to 1/(ρ + aη) + cη. The result is the cells' mean ρ, and the extrapolation is our own. The atoms are at rest, so it leaves out phonons, as well as grain boundaries, surfaces, spin–orbit coupling and localisation beyond the cell.", "structures found by": "Three supercells of different shapes each had 140 Ta and 70 Si sites. In each, 13 random Ta atoms were taken out. Each cell was shaken and relaxed on the learned potential PET-MAD, and PBEsol then relaxed its atoms and its cell. The disorder is frozen in, and wasn't annealed. We didn't calculate whether the crystal would hold so much, or would hold it in this form, so a real film may instead have other defects, clusters or a second phase.", "our tests": "We compared about 680 of our results with about 3 defects for each 100 sites, in PBEsol, with the dilute limit by another method and program, which they needn't match exactly. In hosts with ample carriers, about 530 defects with no spin gave a median of 0.99 times that limit, with four fifths between 0.78 and 1.22 times, and all between 0.3 and 2.5. Another 70 weak scatterers, whose limit is under 5 µΩ·cm, gave 0.8 to 2.3 times, and 34 that were run with spin 0.2 to 1.9. In semimetals and other hosts with few carriers, 46 gave 0.1 to 3.3 times. That leaves out the cases that we call unresolved and ten whose guests lay in another place, and no larger amount was compared. The functionals share these errors, so their spread is no bound on them.", "lab check": "This method narrowly passed its lab check on crystals. r²SCAN (or PBEsol, for three with moments) was off by a factor of 1.32 on average, where our limit for passing is 1.35, against the measured residual resistivities of 21 crystals with 2 to 26% of vacancies or solutes. It gave 0.6 to 1.3 times the measured value, but 3.5 times for one nitride whose perfect crystal is unstable. It put in the right order all ten pairs that differ only in amount, and whose measured values differ by over 20%. None had interstitials or exchanged atoms, and none was of NiAl, TiN, Ru, Mo, Rh or Ir.", "doubts": ["The perfect crystal should give zero, but gives 12 µΩ·cm in r²SCAN, 15 µΩ·cm in PBEsol and 15 µΩ·cm in LDA, as the fit can take low transitions between a crystal's own bands for scattering. This value may be too high by about as much.", "Spin–orbit coupling, which these values lack, raised the resistivity of a lone defect of their sort by 47% in our other runs."], "results": {"r²SCAN": {"the residual resistivity, in µΩ·cm": 134, "the same from each cell alone, µΩ·cm": [133, 130, 138], "the same from η of 0.2 to 0.6 eV, µΩ·cm": 137, "the same for the perfect crystal, which should give zero, µΩ·cm": 12.1, "states at the Fermi level, per eV and atom": 0.54}, "PBEsol": {"the residual resistivity, in µΩ·cm": 130, "the same from each cell alone, µΩ·cm": [128, 127, 136], "the same from η of 0.2 to 0.6 eV, µΩ·cm": 133, "the same for the perfect crystal, which should give zero, µΩ·cm": 15.1, "states at the Fermi level, per eV and atom": 0.59, "the perfect crystal's states there": 0.51}, "LDA": {"the residual resistivity, in µΩ·cm": 129, "the same from each cell alone, µΩ·cm": [126, 125, 135], "the same from η of 0.2 to 0.6 eV, µΩ·cm": 132, "the same for the perfect crystal, which should give zero, µΩ·cm": 15.4, "states at the Fermi level, per eV and atom": 0.59, "the perfect crystal's states there": 0.52}}, "the methods' range, as % of their mean": 4, "the resistivity over the number of defects for each 100 of all the sites, µΩ·cm": {"r²SCAN": 22, "PBEsol": 21, "LDA": 21}, "the relaxed cells, in PBEsol": {"density, g/cm³": 12.8, "the perfect crystal's density, g/cm³": 13.7, "swelling over the perfect crystal with as many sites, % by volume (unsure by 0.5 points or more)": -2.0, "the largest principal strain of any cell against the perfect crystal, at equal volumes, % (unsure by up to 2 points)": 0.2, "rms move of the atoms from their sites, Å": 0.1, "shortest and typical distance from an atom of the first element to the nearest of the second, Å": {"Si–Si": [2.39, 2.47], "Si–Ta": [2.52, 2.58], "Ta–Ta": [2.67, 2.78]}}, "the first cell": {"vectors, Å": [[-3.031, -3.045, -12.506], [-3.04, -15.237, 2.506], [-15.206, 3.05, 2.513]], "atoms, Å": [["Si", -12.09, -0.01, -6.27], ["Si", -15.09, -15.26, -6.2], ["Si", -9.0, -15.26, -3.79], ["Si", -8.97, -15.25, -6.21], ["Si", -5.99, -12.01, -6.28], ["Si", -6.06, -11.95, -8.75], ["Si", -18.36, -12.32, -1.27], ["Si", -18.34, -12.35, -3.69], ["Si", -15.26, -9.12, -3.71], ["Si", -15.24, -9.13, -6.23], ["Si", -12.15, -6.09, -6.24], ["Si", -12.14, -6.09, -8.75], ["Si", -12.14, -12.19, -1.24], ["Si", -12.16, -12.22, -3.75], ["Si", -9.08, -9.13, -3.73], ["Si", -9.04, -9.13, -6.24], ["Si", -5.91, -6.16, -6.18], ["Si", -6.09, -6.08, -8.75], ["Si", -5.95, -0.01, -1.28], ["Si", -8.98, -15.26, -1.21], ["Si", -6.03, -12.22, -1.23], ["Si", -6.03, -12.19, -3.75], ["Si", -3.23, -8.98, -3.75], ["Si", -3.39, -9.07, -6.23], ["Si", -15.22, -3.05, -3.76], ["Si", -15.22, -3.07, -6.23], ["Si", -18.33, -12.12, 3.78], ["Si", -18.27, -12.22, 1.28], ["Si", -15.34, -9.11, 1.22], ["Si", -15.37, -9.09, -1.21], ["Si", -12.16, -6.09, -1.25], ["Si", -12.16, -6.11, -3.74], ["Si", -9.08, -3.03, -3.76], ["Si", -9.08, -2.93, -6.26], ["Si", -12.16, -12.2, 3.77], ["Si", -12.15, -12.2, 1.25], ["Si", -9.1, -9.06, 1.23], ["Si", -9.1, -9.06, -1.2], ["Si", -6.06, -6.08, -1.26], ["Si", -5.85, -6.19, -3.73], ["Si", -3.02, -3.13, -3.74], ["Si", -2.99, -3.04, -6.26], ["Si", -8.96, -15.25, -8.76], ["Si", -5.91, -12.25, 1.3], ["Si", -3.1, -9.03, 1.31], ["Si", -3.07, -9.11, -1.34], ["Si", -15.23, -2.96, 1.2], ["Si", -15.23, -2.94, -1.21], ["Si", -12.25, -0.05, -1.2], ["Si", -12.18, -0.01, -3.75], ["Si", -18.28, -12.21, -6.25], ["Si", -15.27, -9.14, 3.76], ["Si", -15.23, -9.13, -8.75], ["Si", -12.17, -6.09, 1.25], ["Si", -9.1, -3.08, 1.27], ["Si", -9.12, -3.07, -1.25], ["Si", -12.15, -12.2, -6.24], ["Si", -12.13, -12.19, -8.75], ["Si", -8.94, -9.18, -8.79], ["Si", -6.08, -6.08, 1.24], ["Si", -6.07, -6.1, -11.26], ["Si", -3.02, -2.98, -1.33], ["Si", -18.42, -6.15, -6.2], ["Si", -18.28, -6.11, -8.75], ["Si", -15.21, -3.06, -8.76], ["Si", -12.27, -0.02, 1.23], ["Si", -9.1, -2.94, -8.71], ["Si", -9.09, -3.03, -11.24], ["Si", -2.96, -2.96, -8.72], ["Si", -3.08, -2.97, -11.3], ["Ta", -13.12, -14.26, -7.5], ["Ta", -14.26, -13.1, -5.0], ["Ta", -14.22, -11.19, -7.5], ["Ta", -6.97, -14.15, -7.48], ["Ta", -8.11, -13.1, -5.01], ["Ta", -8.2, -11.25, -7.46], ["Ta", -19.16, -8.22, -7.51], ["Ta", -19.22, -10.16, -4.97], ["Ta", -5.23, -8.23, -10.05], ["Ta", -16.24, -11.2, -4.97], ["Ta", -16.16, -13.15, -2.48], ["Ta", -17.35, -10.22, -2.48], ["Ta", -17.31, -8.11, -4.96], ["Ta", -13.14, -8.16, -7.47], ["Ta", -13.16, -10.12, -4.98], ["Ta", -14.24, -7.06, -4.98], ["Ta", -14.22, -5.12, -7.5], ["Ta", -10.05, -5.09, -9.98], ["Ta", -10.06, -7.1, -7.5], ["Ta", -11.15, -4.03, -7.48], ["Ta", -11.15, -2.05, -9.97], ["Ta", -10.08, -11.2, -4.99], ["Ta", -10.1, -13.21, -2.52], ["Ta", -11.16, -10.14, -2.5], ["Ta", -11.15, -8.16, -5.0], ["Ta", -6.93, -8.2, -7.48], ["Ta", -6.95, -10.01, -4.92], ["Ta", -8.05, -7.06, -5.0], ["Ta", -8.12, -5.08, -7.47], ["Ta", -3.99, -5.1, -10.03], ["Ta", -3.97, -6.98, -7.65], ["Ta", -5.04, -4.05, -7.45], ["Ta", -5.06, -2.09, -9.96], ["Ta", -6.99, -14.26, -2.49], ["Ta", -8.13, -13.08, 0.01], ["Ta", -8.13, -11.21, -2.49], ["Ta", -3.94, -11.25, -4.96], ["Ta", -3.9, -13.13, -2.51], ["Ta", -5.18, -10.13, -2.46], ["Ta", -16.3, -5.17, -4.94], ["Ta", -16.36, -7.02, -2.47], ["Ta", -17.29, -3.96, -2.56], ["Ta", -17.27, -2.06, -4.99], ["Ta", -13.15, -2.07, -7.46], ["Ta", -13.13, -4.03, -4.96], ["Ta", -14.32, -0.88, -5.02], ["Ta", -17.23, -14.3, -5.01], ["Ta", -16.21, -11.27, 0.0], ["Ta", -16.18, -13.13, 2.52], ["Ta", -17.31, -10.13, 2.5], ["Ta", -13.18, -8.18, -2.47], ["Ta", -13.21, -10.12, 0.0], ["Ta", -14.25, -7.04, 0.01], ["Ta", -14.3, -5.13, -2.5], ["Ta", -10.04, -5.11, -5.01], ["Ta", -10.08, -7.05, -2.5], ["Ta", -11.18, -4.03, -2.5], ["Ta", -11.15, -2.04, -5.01], ["Ta", -6.93, -2.1, -7.52], ["Ta", -6.99, -4.07, -4.99], ["Ta", -8.07, -0.92, -4.98], ["Ta", -11.22, -14.37, -5.0], ["Ta", -10.08, -11.17, 0.01], ["Ta", -10.1, -13.18, 2.52], ["Ta", -11.18, -10.14, 2.52], ["Ta", -11.25, -8.19, 0.01], ["Ta", -7.07, -8.12, -2.41], ["Ta", -7.02, -10.14, 0.03], ["Ta", -8.1, -5.13, -2.52], ["Ta", -5.11, -3.99, -2.55], ["Ta", -5.04, -2.08, -5.01], ["Ta", -16.14, -0.97, -2.52], ["Ta", -5.12, -16.27, -2.4], ["Ta", -5.25, -14.31, -4.99], ["Ta", -3.96, -11.17, -0.01], ["Ta", -8.16, -13.1, -9.96], ["Ta", -5.11, -8.14, 0.0], ["Ta", -16.2, -5.07, -0.06], ["Ta", -16.28, -7.1, 2.53], ["Ta", -2.08, -7.08, -0.03], ["Ta", -2.27, -5.29, -2.47], ["Ta", -13.17, -2.06, -2.5], ["Ta", -13.17, -4.03, -0.02], ["Ta", -14.23, 0.96, -2.48], ["Ta", -13.12, -14.27, -2.47], ["Ta", -10.11, -0.97, -2.48], ["Ta", -14.21, -13.2, 0.02], ["Ta", -14.23, -11.18, -2.48], ["Ta", -13.18, -8.18, 2.49], ["Ta", -16.21, -13.19, -7.49], ["Ta", -17.28, -10.14, -7.5], ["Ta", -14.28, -5.12, 2.47], ["Ta", -9.99, -5.24, 0.01], ["Ta", -10.11, -7.06, 2.52], ["Ta", -11.19, -4.03, 2.49], ["Ta", -11.16, -2.08, 0.03], ["Ta", -7.05, -2.07, -2.48], ["Ta", -7.04, -3.97, 0.0], ["Ta", -8.12, -0.97, 0.0], ["Ta", -11.12, -14.28, 0.01], ["Ta", -10.11, -11.17, -10.04], ["Ta", -10.11, -13.22, -7.47], ["Ta", -11.12, -10.1, -7.49], ["Ta", -11.13, -8.18, -9.96], ["Ta", -4.01, -5.1, -0.01], ["Ta", -8.13, -7.03, -9.99], ["Ta", -5.07, -2.06, -0.03], ["Ta", -15.98, 0.82, 0.02], ["Ta", -1.02, -4.06, 0.01], ["Ta", -2.08, -1.0, -0.01], ["Ta", -5.23, -14.4, -0.04], ["Ta", -13.18, -2.07, 2.48], ["Ta", -16.22, -7.04, -7.49], ["Ta", -17.27, -4.08, -7.49], ["Ta", -14.27, 1.01, 2.52], ["Ta", -10.14, 0.95, 0.02], ["Ta", -13.13, -4.01, -10.03], ["Ta", -14.19, -0.99, -9.98], ["Ta", -14.22, -11.19, 2.5], ["Ta", -7.03, -14.24, 2.54], ["Ta", -7.03, -4.02, -9.99], ["Ta", -11.11, -16.16, -7.51], ["Ta", -8.09, -11.23, 2.48], ["Ta", -19.2, -14.29, -7.51], ["Ta", -16.2, -1.0, -7.52], ["Ta", -5.15, -16.19, -7.56], ["Ta", -5.26, -14.3, -9.99]]}, "run_times": ["relaxations with the learned potential PET-MAD, and not DFT, 4 runs (197 to 210 atoms): 19 to 31 s each on 4 vCPUs (AMD EPYC, Intel Xeon).", "PBEsol relaxation, in VASP, 4 runs (197 to 210 atoms): 1,266 to 1,646 s each on 32 vCPUs (AMD EPYC, Intel Xeon).", "r²SCAN single point with optical matrix elements, in VASP, 6 runs (197 to 210 atoms): 1,628 to 4,823 s each on 32 vCPUs (AMD EPYC, Intel Xeon).", "PBEsol single point with optical matrix elements, in VASP, 6 runs (197 to 210 atoms): 1,029 to 2,874 s each on 32 vCPUs (AMD EPYC).", "LDA single point with optical matrix elements, in VASP, 6 runs (197 to 210 atoms): 1,033 to 2,062 s each on 32 vCPUs (AMD EPYC)."]}